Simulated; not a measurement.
{"formula": "Ta3NbIn2C2", "space_group": "P3m1", "property": "Bader charges", "method": {"name": "r²SCAN, with Bader's analysis of the density", "program": "our DFT code", "known_error": "In our tests on over 100 crystals, our DFT code's and VASP's mean charges of an element differed by 0.01 e in the median, and by about 0.3 e at most, in perchlorates, where our DFT code's match a calculation with all the electrons."}, "notes": ["Sites are numbered by element in the order of the structure's list, and are given only where an element's atoms differ by 0.05 e or more.", "A Bader charge is not an oxidation state: in a salt it's usually smaller, and in an alloy it also counts how the atoms share the space.", "Our own script averages the atoms' charges, and gives any maximum of the density on a bond between two like atoms of a non-metal or metalloid to those atoms.", "Electrons between the atoms, as in an electride, count as an atom's unless the density has a maximum there.", "The values leave out spin–orbit coupling."], "values": {"mean_charges_e": {"Ta": 1.27, "Nb": 1.19, "In": -0.5, "C": -2.0}, "charges_of_unlike_sites_e": {"C1": -2.04, "C2": -1.96}, "mean_basin_volumes_Å3": {"Ta": 14.5, "Nb": 14.3, "In": 22.1, "C": 11.2}}, "structure": {"cell": {"a": 3.156, "c": 14.457}, "sites": [["Ta", "1a", 0, 0, 0], ["Ta", "1a", 0, 0, 0.3327], ["Ta", "1b", "1/3", "2/3", 0.499], ["Nb", "1b", "1/3", "2/3", 0.8333], ["In", "1a", 0, 0, 0.6663], ["In", "1b", "1/3", "2/3", 0.1663], ["C", "1c", "2/3", "1/3", 0.4159], ["C", "1c", "2/3", "1/3", 0.918]], "relaxed_in": "r²SCAN", "starting_structure": "a calculated one from the Open Quantum Materials Database"}, "ground_state": {"method": "r²SCAN", "program": "our DFT code", "energy_above_hull_meV_per_atom": 43, "magnetic_order": "none"}, "run_times": {"this_property": ["Our DFT code, r²SCAN single point with Bader charges (8 atoms, 972 k-points): 35 s on 4 vCPUs (AMD EPYC)."]}}